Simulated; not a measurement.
{"formula": "MgAu2", "space_group": "Cmcm", "property": "surface energy and work function", "of": {"face": "(1 3 1)", "termination": "MgAu2, with MgAu2 at 2.37 Å beneath it as cut"}, "method": {"name": "r²SCAN on a slab", "program": "dft", "known_error": "In our r²SCAN tests, work functions were 0.2 eV too low on average and up to 0.7 (37 faces of 16 crystals), and five elements' mean surface energies within 21% of measurement; compounds' are untested."}, "notes": ["The surface stress is rough: in our test on one face of a metal, it went from 0.8 to 1.9 N/m with the mesh and the thickness.", "The cut breaks 22.7 Mg–Au (2.82 to 2.91 Å), 15.9 Au–Au (2.83 to 3.10 Å) and 2.3 Mg–Mg (3.19 Å) bonds per nm², for the two new faces together.", "The slab is bare and stoichiometric. A learned potential (PET-OMat) chose its cut and starting positions, from which r²SCAN relaxed it. A reconstruction may have been missed, and no other thickness was tried.", "The values leave out spin–orbit coupling."], "caution": "The crystal's structure or ground state is in some doubt; see the notes after the results.", "values": {"surface_energy_J_per_m2": 0.91, "work_function_eV": 4.52, "tensile_surface_stress_averaged_over_directions_N_per_m": 2.5, "outer_atoms_move_out_from_slab_middle_A": {"Mg": 0.06, "Au": 0.04}}, "structure": {"cell": {"a": 3.897, "b": 12.834, "c": 4.171}, "sites": [["Mg", "4c", 0, 0.094, 0.25], ["Au", "4c", 0, 0.4255, 0.25], ["Au", "4c", 0, 0.7533, 0.25]], "relaxed_in": "r²SCAN", "starting_structure": "a calculated one from the Alexandria database", "slab": {"atoms": 30, "thickness_A": 11.9, "surface_cell": {"a": 5.71, "b": 7.9, "gamma": 102.6}}}, "ground_state": {"method": "r²SCAN", "program": "dft", "energy_above_hull_meV_per_atom": 4, "magnetic_order": "none"}, "notes_on_the_results": {"notes": ["The remaining notes are on the crystal's structure and ground state.", "The crystal's relaxation moved far from the starting structure."]}, "run_times": {"this_property": ["The learned potential PET-OMat, first guess at the structure, which DFT may not use (6 atoms): 8 s on 4 vCPUs (AMD EPYC).", "The learned potential PET-OMat, screening and relaxations of candidate slabs, 3 runs (at most 112 atoms): from 34 s (1 face) to 3.9 min (13 faces) on 16 vCPUs, summing to 5.2 min.", "r²SCAN relaxation in a fixed cell, 4 runs (cell with vacuum): from 8 s (12 atoms, 90 k-points, 4 steps) to 1.7 min (30 atoms, 35 k-points, 6 steps) on 16 vCPUs, summing to 3.1 min.", "r²SCAN single point, 7 runs: from 13 s (12 atoms, 1,100 k-points) to 1.8 min (30 atoms, 70 k-points, cell with vacuum) on 16 vCPUs, summing to 4.6 min.", "r²SCAN single point (12 atoms, 182 k-points, cell with vacuum): 54 s on 4 vCPUs (Intel Xeon).", "Together these used 3.5 vCPU-hours.", "These runs were for 4 cuts of its faces together."]}}